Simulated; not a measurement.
{"formula": "LiLa4AlO8", "space_group": "Cmmm", "property": "spin–orbit splittings at the band edges", "method": {"name": "r²SCAN with spin–orbit coupling", "program": "dft", "known_error": "In our tests on 11 semiconductors with no atom heavier than tellurium, r²SCAN's split-off energies were typically 5% under the measured ones (in Carrier and Wei, arXiv:cond-mat/0403409), while its gaps are usually too narrow, and its spin splittings have had only one test against measurement (Sakano et al., arXiv:1205.3005)."}, "notes": ["The bands, and so the gap, were made self-consistent with spin–orbit coupling, with no atom moved.", "The crystal has an inversion, which with time reversal keeps every level twofold, so no band's spins are split.", "Coordinates of k are in the reciprocal axes of the conventional cell.", "The remaining notes are on the crystal's structure and ground state.", "The gap in r²SCAN is typically 20 to 30% too narrow, by our tests."], "values": {"r²SCAN_gap_without_the_coupling_eV": 2.77, "r²SCAN_gap_with_the_coupling_eV": 2.77, "valence_top_at": "near k = (0, 0, 0.17)", "conduction_bottom_at": "zone-boundary point k = (0, 1, 0)", "valence_spin_splitting_meV": 0, "valence_spin_splitting_coefficient_α_eV_Å": 0, "conduction_spin_splitting_meV": 0, "conduction_spin_splitting_coefficient_α_eV_Å": 0}, "structure": {"cell": {"a": 5.336, "b": 12.695, "c": 5.352}, "sites": [["Li", "2a", 0, 0, 0], ["La", "4i", 0, 0.3636, 0], ["La", "4j", 0, 0.1362, 0.5], ["Al", "2c", 0.5, 0, 0.5], ["O", "4i", 0, 0.1804, 0], ["O", "4j", 0, 0.3316, 0.5], ["O", "8o", 0.2569, 0, 0.2608]], "relaxed_in": "r²SCAN", "starting_structure": "a calculated one from the Materials Project"}, "ground_state": {"method": "r²SCAN", "program": "dft", "energy_above_hull_meV_per_atom": 9, "magnetic_order": "none"}, "notes_on_the_results": {"notes": ["Without the coupling, neither edge is a threefold level that lies clear of the other bands, so no split-off energy is given."]}, "run_times": {"this_property": ["r²SCAN+SOC single point with band energies (14 atoms, 75 k-points, with a search for the band edges over many further k-points): 18 s on 16 vCPUs (Intel Xeon)."]}}